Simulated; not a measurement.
{"formula": "Ba3CdTc2O9", "space_group": "P-3m1", "property": "orbital make-up of the electronic states", "method": {"name": "r²SCAN, with Löwdin's projections of the states", "program": "our DFT code", "known_error": "In our tests on 61 crystals, our DFT code and VASP agreed within 0.05 eV on a centre and 1 point on a share nine times in ten, but another choice of orbitals often changes a share by 10 to 60% of itself, and typically moves a centre by 0.1 eV, or by 0.3 for an early metal's d and 0.7 for a metal's p."}, "notes": ["Our DFT code projects the states on free atoms' orbitals, made orthogonal by Löwdin's method, and our own script averages over energy, so counts and shares are approximate.", "A shell's centre is the mean energy of the middle 80% of its filled states, over all its element's atoms, and its marks are the means around their 10% and 90% points. Its count includes its share of the bonds, so a formally empty shell has one too.", "What a shell has below the lowest energy that is counted, as in the 2s bands of N, O and F, is left out, so its count can be short.", "In our tests against measurement (in arXiv:1505.05245 and arXiv:2007.11150), r²SCAN put the d states of Zn and Cd 1.6 to 3.2 eV too high.", "Energies are from the valence-band top, and states are counted down to −12 eV, or −17 for Ba 5p and Cd 4d. A shell may have gaps between its marks, so its centre is a mean and needn't be a level. Weight in a distant band can pull a mark far out, and the centre too.", "The shares of the highest filled and the lowest empty state are means over any states that are degenerate with them. Those within 0.3 eV can differ, since a flatter band nearby can outweigh that state.", "The rest of the states lies in shells that aren't named, such as most elements' outer s, or in no orbital, as between the atoms. Most metals' empty p shells aren't projected on, so their neighbours' counts and shares take in part of that weight.", "The empty d shell of Ba is projected on for the shares, and not for the counts.", "The d shell of Ba is wide enough to take in part of the neighbours' states, so its weight in the filled states can be too high.", "These states are calculated without spin–orbit coupling, which would split Ba 5p.", "The remaining notes are on the crystal's structure and ground state.", "r²SCAN can choose the wrong magnetic order, or give one to a crystal that really has none."], "caution": "The crystal's structure or ground state is in some doubt; see the notes after the results.", "values": {"filled_shells": {"Ba 5p": {"electrons_per_atom": 5.9, "centre_eV": -12.04, "lower_mark_eV": -12.4, "upper_mark_eV": -10.9}, "Cd 4d": {"electrons_per_atom": 9.9, "centre_eV": -7.95, "lower_mark_eV": -8.4, "upper_mark_eV": -5.6}, "Tc 4d": {"electrons_per_atom": 4.6, "centre_eV": -4.4, "lower_mark_eV": -6.8, "upper_mark_eV": -0.3}, "O 2p": {"electrons_per_atom": 5.0, "centre_eV": -3.58, "lower_mark_eV": -6.3, "upper_mark_eV": -1.8}}, "shares_within_0.3_eV_of_the_valence_band_top_percent": {"Tc 4d": 52, "O 2p": 42, "Ba 5d": 3, "the rest": 2}, "shares_within_0.3_eV_of_the_conduction_band_bottom_percent": {"Tc 4d": 57, "O 2p": 37, "Ba 5d": 4, "the rest": 2}, "shares_of_the_highest_filled_state_percent": {"Tc 4d": 52, "O 2p": 44, "Ba 5d": 3, "the rest": 2}, "shares_of_the_lowest_empty_state_percent": {"Tc 4d": 58, "O 2p": 33, "Ba 5d": 6, "the rest": 3}}, "structure": {"cell": {"a": 5.804, "c": 7.158}, "sites": [["Ba", "1a", 0, 0, 0], ["Ba", "2d", "1/3", "2/3", 0.3376], ["Cd", "1b", 0, 0, 0.5], ["Tc", "2d", "1/3", "2/3", 0.8403], ["O", "3e", 0.5, 0, 0], ["O", "6i", 0.1782, 0.8218, 0.6875]], "relaxed_in": "r²SCAN", "starting_structure": "a calculated one from the Alexandria database"}, "ground_state": {"method": "r²SCAN", "program": "our DFT code", "energy_above_hull_meV_per_atom": 0, "magnetic_order": "antiferromagnetic", "kind_of_order_is_decided_in_this_method": false}, "notes_on_the_results": {"notes": ["The highest energy at which Ba 5p holds most of the states is −11.58 eV, and the next band begins 3.00 eV above that.", "The remaining notes are on the crystal's structure and ground state.", "The magnetic order is in doubt, since the runs that ranked the orders may have filled the orbitals differently.", "In its magnetic order, a distortion strains the crystal by up to 1.5% and shifts atoms by up to 0.02 Å, which is averaged out in the structure that is given.", "Without a U, the gap in r²SCAN of a compound with moments on an open d shell can be several times too narrow."]}, "run_times": {"this_property": ["Our DFT code, r²SCAN single point with density of states, 2 runs (30 atoms, 6×6×6 k-mesh, 11×11×11 k-mesh for the density of states, spin-polarised): 4.6 to 5.8 min each on 16 vCPUs (Intel Xeon).", "Of these, the runs added for the analysis of the shells (methods run: r²SCAN) used 93 vCPU-minutes.", "Of these, the runs added for the analysis of the band edges (methods run: r²SCAN) used 74 vCPU-minutes.", "A calculation may also rest on runs that weren't added for it."]}}